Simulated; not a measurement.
{"formula": "TlDyS2", "space_group": "R-3m", "property": "effective masses", "method": {"name": "r²SCAN+rVV10 without spin–orbit coupling or phonons, as the bare bands' conductivity masses, averaged over each edge's carriers at 300 K", "program": "Our DFT code and BoltzTraP2 26.3.1", "known_error": "We have no test with 4f electrons in the core, and in our tests against HSE06 with spin–orbit coupling, r²SCAN's mean masses were 8% off for the electrons of 12 semiconductors and 13% off for the holes of nine, which were mostly too light."}, "notes": ["A carrier's mass is the harmonic mean over directions.", "The distance to the next band is the least at one k-point, among the states within 0.1 eV of the edge.", "Spin–orbit coupling on its heavy atoms can change the masses markedly.", "Real 4f levels, which are left out, can lie within the gap, and then take the place of a band edge.", "Coordinates of k are in the reciprocal axes of the conventional cell.", "The remaining notes are on the crystal's structure and ground state.", "Dy is calculated as trivalent, with its 4f electrons held in the core, so their moment and levels are left out. Its PAW file is pslibrary's, regenerated with an added f projector that was set by agreement with VASP.", "The gap in r²SCAN+rVV10 is typically 20 to 30% too narrow, by our tests.", "With spin–orbit coupling a gap in r²SCAN+rVV10 is usually too narrow, so it needn't be nearer the real one than the gap without.", "The ground state's values with spin–orbit coupling are our DFT code's without it, plus the changes that VASP finds in r²SCAN, since our DFT code can't add it with our PAW files that hold 4f electrons in the core."], "caution": "The crystal's structure or ground state is in some doubt; see the notes after the results.", "values": {"electron_mass_mₑ": 1.0, "electron_masses_by_direction_mₑ": {"in the ab plane": 1.2, "along c": 0.73}, "electron_density_of_states_mass_mₑ": 2.6, "effective_density_of_conduction_states_at_300_K_per_cm3": 1e+20, "conduction_bottom_at": "zone-boundary point k = (0, 0.5, 1)", "distance_to_the_next_conduction_band_eV": 0.08, "hole_mass_mₑ": 0.36, "hole_masses_by_direction_mₑ": {"in the ab plane": 0.6, "along c": 0.2}, "hole_density_of_states_mass_mₑ": 0.4, "effective_density_of_valence_states_at_300_K_per_cm3": 6.4e+18, "valence_top_at": "zone-boundary point k = (0, 0, 1.5)", "distance_to_the_next_valence_band_eV": 1.04}, "structure": {"cell": {"a": 3.984, "c": 22.374}, "sites": [["Tl", "3a", 0, 0, 0], ["Dy", "3b", 0, 0, 0.5], ["S", "6c", 0, 0, 0.2333]], "relaxed_in": "r²SCAN+rVV10", "starting_structure": "a calculated one from the Materials Project"}, "ground_state": {"method": "r²SCAN+rVV10", "program": "our DFT code", "energy_above_hull_meV_per_atom": 0, "magnetic_order_without_4f_moments": "none"}, "notes_on_the_results": {"notes": ["The remaining notes are on the crystal's structure and ground state.", "The ground state's band edges weren't searched for again with spin–orbit coupling, so its gap with that may be too wide."]}, "run_times": {"this_property": ["Our DFT code, r²SCAN+rVV10 single point with band energies, 6 runs (4 atoms, 100 k-points): from 4 s (bands at 66 k-points) to 12 s (bands at 320 k-points) on 4 vCPUs, summing to 46 s.", "BoltzTraP2, band interpolation and Boltzmann transport (4 atoms, 3 bands, 649 irreducible k-points): 31 s on 4 vCPUs (AMD EPYC).", "Together these used 5.1 vCPU-minutes."]}}